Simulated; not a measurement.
{"formula": "La3AuN", "space_group": "Cmcm", "property": "electric field gradients and quadrupole couplings", "method": {"name": "r²SCAN+rVV10", "program": "dft", "known_error": "These runs use's own PAW data, which differ from the ground state's."}, "notes": ["The gradients are for atoms at rest. Vzz is the tensor's principal value of largest size. A coupling is the size of eQVzz/h, for the isotope's tabulated quadrupole moment Q (Stone, IAEA, INDC(NDS)-0833, 2021). A site's number counts its element's sites in the structure's order.", "Spin–orbit coupling is left out, which can move the gradients at and beside Au. In our tests it moved some heavy elements' by next to nothing, and Bi's in Bi₂Se₃ by over half."], "caution": "Some of these results are doubtful; see the notes after them.", "values": {"sites": {"La1": {"Vzz_1e21_V_per_m2": -25.2, "asymmetry": 0.48, "isotope": "139La", "quadrupole_coupling_size_MHz": 126, "highest_NQR_line_MHz": 26.3}, "La2": {"Vzz_1e21_V_per_m2": 13.4, "asymmetry": 0.97, "isotope": "139La", "quadrupole_coupling_size_MHz": 67.0, "highest_NQR_line_MHz": 12.9}, "Au": {"Vzz_1e21_V_per_m2": 21.9, "asymmetry": 0.36, "Vzz_axis": "along b (towards a neighbouring La)", "isotope": "197Au", "quadrupole_coupling_size_MHz": 290, "highest_NQR_line_MHz": 148}, "N": {"Vzz_1e21_V_per_m2": 0.1, "asymmetry": 0.38, "isotope": "14N", "quadrupole_coupling_size_MHz": 0.05, "highest_NQR_line_MHz": 0.042}}}, "structure": {"cell": {"a": 5.216, "b": 13.095, "c": 7.475}, "sites": [["La", "4c", 0, 0.0397, 0.25], ["La", "8f", 0, 0.3672, 0.0229], ["Au", "4c", 0, 0.8085, 0.25], ["N", "4c", 0, 0.5184, 0.25]], "relaxed_in": "r²SCAN+rVV10", "starting_structure": "a calculated one from the Alexandria database"}, "ground_state": {"method": "r²SCAN+rVV10", "program": "dft", "energy_above_hull_meV_per_atom": 58, "magnetic_order": "none"}, "notes_on_the_results": {"notes": ["By Löwdin's projections in the DFT code, Au's d orbitals hold 9.54 electrons, and dxy + dx²−y² − (dxz + dyz)/2 − dz² is +0.02, with z along the axis of Vzz. These counts move charge from anions to cations, so they compare only between sites with like neighbours, and to about 0.03 electron. A positive imbalance makes Vzz more positive, but uneven p orbitals, which aren't counted, often outweigh it.", "The gradient at Au is less sure than the known error says. Those of linear gold(I) were 11 to 38% too small, and those of square-planar gold(III) up to 1.9 mm/s off, most of all where the measured one is near zero.", "At La1, La2 and N, a coarser mesh of k-points may change the gradient by up to a quarter, or by 0.04 × 10²¹ V/m² where it is small.", "Where the asymmetry is near 1, Vzz's sign and axis say little.", "The remaining notes are on the crystal's structure and ground state.", "The crystal lies 58 meV per atom above another structure of this formula, one from OQMD in space group Pnma."]}, "run_times": {"this_property": ["r²SCAN+rVV10 single point with electric field gradients (10 atoms, 1,728 k-points): 97 s on 4 vCPUs (Intel Xeon).", "r²SCAN+rVV10 single point with electric field gradients on a coarser k-mesh as a check (10 atoms, 750 k-points): 24 s on 4 vCPUs (AMD EPYC).", "r²SCAN+rVV10 single point (10 atoms, 384 k-points): 14 s on 16 vCPUs (Intel Xeon).", "Together these used 12 vCPU-minutes."]}}